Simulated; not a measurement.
{"formula": "SrNi5", "space_group": "P6/mmm", "property": "magnetic ground state among collinear orders", "method": {"name": "r²SCAN", "program": "dft", "known_error": "On metals of V to Ni other than oxides and halides in our tests, it told rightly whether a magnet has a net moment or is an antiferromagnet in 82 of 96, made strong magnets' net moments 14% too large on average, and gave moments to 13 of 22 that have no magnetic order. Its competing phases and elements may have used any of our builds. Put on one zero, their energies agreed within 0.13 meV per atom in nine of ten, but about one magnetic run in fifty ended in another state."}, "notes": ["The moments are spins alone, and a site's is that within a sphere whose radius is about 0.4 of its atom's shortest bond.", "A label such as Ni1 counts that element's sites, in the structure's order.", "Moments that are too large can reverse the polarisation's sign, as they do in iron.", "In our tests r²SCAN made most magnetic metals' net moments too large, a few by over half. A weak moment can be several times too large, and even a large one may not be real."], "caution": "Some of these results are doubtful; see the notes after them.", "structure": {"cell": {"a": 5.025, "c": 3.881}, "sites": [["Sr", "1a", 0, 0, 0], ["Ni", "2c", "1/3", "2/3", 0], ["Ni", "3g", 0.5, 0, 0.5]], "relaxed_in": "r²SCAN", "starting_structure": "a calculated one from the Open Quantum Materials Database"}, "values": {"magnetic_order": "ferromagnetic", "kind_of_order_is_decided_in_this_method": true, "net_moment_μB_per_formula_unit": 2.59, "magnetisation_T": 0.36, "site_moments_μB": {"Sr": -0.05, "Ni1": 0.59, "Ni2": 0.63}, "spin_polarisation_at_fermi_level_percent": -71, "list_of_orders": [{"order": "parallel spins", "energy_meV_per_magnetic_atom": 0}, {"order": "spins opposed in all of the Ni2–Ni2 pairs at 3.88 Å (0.5 μB on only 3/5 of the Ni)", "energy_meV_per_magnetic_atom": 32}, {"order": "spins opposed in 2/3 of the Ni1–Ni1 pairs at 2.90 Å and none of the Ni2–Ni2 pairs at 3.88 Å (0.3 μB on only 3/5 of the Ni)", "energy_meV_per_magnetic_atom": 45}]}, "ground_state": {"method": "r²SCAN", "program": "dft", "energy_above_hull_meV_per_atom": 42}, "notes_on_the_results": {"notes": ["By their coarse meshes of k-points, the list's energies can be several meV off.", "The polarisation is averaged over about 0.1 eV, and is negative since it favours the minority spin.", "This is the lowest state found from 11 collinear starts. The list's distances and energies, per Ni, are from rougher runs with fewer k-points, on the structure relaxed from parallel spins. With the two compared states relaxed and with the full k-points, the best other state lies 34 meV per Ni higher. The list leaves out the state without moments, which lies at +46."]}}